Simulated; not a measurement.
{"formula": "Ba6RhPd2", "space_group": "Pnnm", "property": "Bader charges", "method": {"name": "r²SCAN, with Bader's analysis of the density", "program": "our DFT code", "known_error": "In our tests on over 100 crystals, our DFT code's and VASP's mean charges of an element differed by 0.01 e in the median, and by about 0.3 e at most, in perchlorates, where our DFT code's match a calculation with all the electrons."}, "notes": ["Sites are numbered by element in the order of the structure's list, and are given only where an element's atoms differ by 0.05 e or more.", "A Bader charge is not an oxidation state: in a salt it's usually smaller, and in an alloy it also counts how the atoms share the space.", "Our own script averages the atoms' charges, and gives any maximum of the density on a bond between two like atoms of a non-metal or metalloid to those atoms."], "caution": "Some of these results are doubtful; see the notes after them.", "values": {"mean_charges_e": null}, "structure": {"cell": {"a": 7.543, "b": 7.875, "c": 13.364}, "sites": [["Ba", "4g", 0.216, 0.3234, 0], ["Ba", "8h", 0.235, 0.8356, 0.1624], ["Rh", "2a", 0, 0, 0], ["Pd", "4f", 0, 0.5, 0.1789]], "relaxed_in": "r²SCAN", "starting_structure": "a calculated one from the Alexandria database"}, "ground_state": {"method": "r²SCAN", "program": "our DFT code", "energy_above_hull_meV_per_atom": 11, "magnetic_order": "ferromagnetic", "kind_of_order_is_decided_in_this_method": false}, "notes_on_the_results": {"notes": ["A run for this analysis departs from the ground state's: a moment differs by 0.31 μB. So one of the two isn't converged, or they are in different states. For that reason its figures, which follow, don't count as the crystal's values.", "Bader charges, in e, as each element's mean: Ba +0.87, Rh −1.89 and Pd −1.65.", "Where an element's atoms differ, their charges by site are: Ba1 +0.82 and Ba2 +0.89.", "The atoms' regions have mean volumes, in Å³, of: Ba 43.3, Rh 44.1 and Pd 46.5.", "The remaining notes are on the crystal's structure and ground state.", "The magnetic order is undecided, since no order with opposed spins was tried. DFT often gives a metal weak moments that the real one lacks, so this one's may not be real."]}, "run_times": {"this_property": ["Our DFT code, r²SCAN single point with Bader charges (18 atoms, 120 k-points, spin-polarised): 4.4 min on 16 vCPUs (AMD EPYC)."]}}